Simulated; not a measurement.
{"formula": "La4CoIr", "space_group": "Cmmm", "property": "orbital make-up of the electronic states", "method": {"name": "r²SCAN, with Löwdin's projections of the states", "program": "our DFT code", "known_error": "In our tests on 61 crystals, our DFT code and VASP agreed within 0.05 eV on a centre and 1 point on a share nine times in ten, but another choice of orbitals often changes a share by 10 to 60% of itself, and typically moves a centre by 0.1 eV, or by 0.3 for an early metal's d and 0.7 for a metal's p."}, "notes": ["Our DFT code projects the states on free atoms' orbitals, made orthogonal by Löwdin's method, and our own script averages over energy, so counts and shares are approximate.", "A shell's centre is the mean energy of the middle 80% of its filled states, over all its element's atoms, and its marks are the means around their 10% and 90% points. Its count includes its share of the bonds, so a formally empty shell has one too.", "Energies are from the Fermi level, and states are counted down to −12 eV, or −17 for La 5d. A shell may have gaps between its marks, so its centre is a mean and needn't be a level. Weight in a distant band can pull a mark far out, and the centre too.", "Densities of states are of both spins, and are converged to about 5%, except beside narrow peaks and in dips. Those at the Fermi level are averaged over about 0.1 eV, so beside a steep edge they take in its tail.", "The rest of the states lies in shells that aren't named, such as most elements' outer s, or in no orbital, as between the atoms. Most metals' empty p shells aren't projected on, so their neighbours' counts and shares take in part of that weight.", "The d shell of La is wide enough to take in part of the neighbours' states, so its weight in the filled states and at the Fermi level can be too high.", "The f shell of La is empty in the free atom, so its count is mixed in from other states, and its weight in the filled states and at the Fermi level depends much on the projection.", "These states are calculated without spin–orbit coupling, which would split Ir 5d.", "The remaining notes are on the crystal's structure and ground state.", "r²SCAN puts the magnetic metals Cr, Fe and Co too low in energy beside many of their compounds, so one that has been made can seem unstable, most of all where that element is among its competing phases."], "values": {"filled_shells": {"La 5d": {"electrons_per_atom": 2.1, "centre_eV": -1.85, "lower_mark_eV": -3.4, "upper_mark_eV": -0.3}, "La 4f": {"electrons_per_atom": 0.2, "centre_eV": -1.85, "lower_mark_eV": -3.2, "upper_mark_eV": -0.3}, "Co 3d": {"electrons_per_atom": 8.0, "centre_eV": -1.62, "lower_mark_eV": -2.1, "upper_mark_eV": -1.2}, "Ir 5d": {"electrons_per_atom": 8.0, "centre_eV": -2.98, "lower_mark_eV": -3.5, "upper_mark_eV": -2.2}}, "states_at_the_fermi_level_per_eV_per_atom": 0.74, "mean_states_per_eV_per_atom_in_ranges_from_the_fermi_level": {"−1.5 to 0 eV": 0.93, "−0.3 to 0 eV": 0.66, "0 to 0.3 eV": 0.84, "0 to 1.5 eV": 1.41}, "shares_at_the_fermi_level_percent": {"La 5d": 69, "La 4f": 6, "Co 3d": 5, "Ir 5d": 3, "the rest": 17}, "states_at_the_fermi_level_per_eV_per_atom_of_its_element": {"La 5d": 0.77, "La 4f": 0.072, "Co 3d": 0.22, "Ir 5d": 0.13}}, "structure": {"cell": {"a": 9.4, "b": 9.773, "c": 4.206}, "sites": [["La", "4g", 0.316, 0, 0], ["La", "4j", 0, 0.1947, 0.5], ["Co", "2c", 0.5, 0, 0.5], ["Ir", "2a", 0, 0, 0]], "relaxed_in": "r²SCAN", "starting_structure": "a calculated one from the Alexandria database"}, "ground_state": {"method": "r²SCAN", "program": "our DFT code", "energy_above_hull_meV_per_atom": 60, "magnetic_order": "none"}, "notes_on_the_results": {"notes": ["Within 1.5 eV of the Fermi level the density of states, per eV and atom and averaged over about 0.1 eV, is highest (2.42) at the lower end of that range. Within 1.5 eV of the Fermi level it is lowest (0.42) at −0.65 eV."]}, "run_times": {"this_property": ["Our DFT code, r²SCAN single point with density of states (6 atoms, 324 k-points, 1,600-point k-mesh for the density of states): 27 s on 16 vCPUs (AMD EPYC)."]}}